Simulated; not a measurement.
{"formula": "CaMn3Br8", "space_group": "R-3m", "property": "magnetic ordering temperature, exchange couplings and magnons", "method": {"name": "r²SCAN+U+rVV10 (U = 1.7 eV on Mn) fit to collinear orders' energies, with a classical Monte Carlo", "program": "The DFT code and UppASD 6.0.2", "known_error": "On oxides and fluorides with a U it was mostly too low, and came within a quarter of the measured ordering temperature for 7 of 9 in our first test but only 1 of 11 in a second, where it gave 0.1 to 2 times the measured one, and it was far too high for a ferromagnetic iodide."}, "notes": ["The couplings are from the energies of collinear orders, with the relaxed crystal held. 14 runs were made, in cells of up to 24 atoms. The k-meshes have 15 to 27 points.", "The Curie–Weiss temperature is much rougher than an ordering temperature, and can have the wrong sign where couplings compete.", "A coupling's neighbours are the number of such pairs that an atom of its first site has, on average.", "With the same couplings, quantum spins S would have mean-field and Curie–Weiss temperatures (S + 1)/S times as large as these classical ones.", "With a U the couplings and magnons may still be too strong. Classical spins order too low, which can hide that in the temperature.", "The remaining notes are on the crystal's structure and ground state.", "In our tests on five chlorides and bromides, the gap in r²SCAN with a U was up to 1.5 eV too narrow.", "r²SCAN+U+rVV10 can choose the wrong magnetic order, or give one to a crystal that really has none."], "caution": "Some of these results are doubtful; see the notes after them.", "structure": {"cell": {"a": 7.894, "c": 18.83}, "sites": [["Ca", "3a", 0, 0, 0], ["Mn", "9e", 0.5, 0, 0], ["Br", "6c", 0, 0, 0.2534], ["Br", "18h", 0.1584, 0.8416, 0.5849]], "relaxed_in": "r²SCAN+U+rVV10 (U = 1.7 eV on Mn)", "starting_structure": "a guess, made by putting other elements into another crystal's structure, and relaxing or resizing it with learned potentials"}, "values": {"neel_temperature_K": null, "mean_field_temperature_K": 10, "curie_weiss_temperature_K": 4.6, "model_keeps_the_order": true, "magnon_bandwidth_meV": null, "mean_spins_with_what_they_induce_μB": {"Mn": 5.0}, "chief_couplings": [{"pair": "Mn–Mn", "distance_Å": 3.95, "neighbours": 4, "spins": "parallel", "J_meV": 0.76}, {"pair": "Mn–Mn", "distance_Å": 7.76, "neighbours": 2, "spins": "opposed", "J_meV": -0.16}, {"pair": "Mn–Mn", "distance_Å": 7.76, "neighbours": 4, "spins": "opposed", "J_meV": -0.1}, {"pair": "Mn–Mn", "distance_Å": 7.89, "neighbours": 4, "spins": "parallel", "J_meV": -0.23}, {"pair": "Mn–Mn", "distance_Å": 7.89, "neighbours": 2, "spins": "parallel", "J_meV": -0.11}]}, "ground_state": {"method": "r²SCAN+U+rVV10", "program": "dft", "energy_above_hull_meV_per_atom": 12, "magnetic_order": "antiferromagnetic"}, "notes_on_the_results": {"notes": ["They are fitted to E = −Σ J e·e over pairs of unit vectors, so a positive J favours parallel spins. There are 7 couplings, out to 7.9 Å, which take in those of longer bonds. Of the couplings, 2 are too small to tell from none, and taken as none. The fit misses the energies by 0.06 meV per spin, where those energies span 2.8 meV per spin. So large a misfit could hide weak couplings that matter, so the results are rough.", "All of one atom's couplings add up to: Mn +2.63 meV. In such a sum each counts as positive where it favours this order. In the model, parallel spins lie 0.73 meV per spin above this order, with the structure held.", "Cooled in UppASD, the model ends in a spiral or canted state, 0.01 meV per spin below this order. That gain is only 0.7% of the cooled state's energy. In that state the Mn–Mn pairs at 3.95 Å that are parallel in this order have a mean cosine of +0.92, and the Mn–Mn pairs at 7.89 Å that are parallel in this order have a mean cosine of +0.70. That is so near to this order that it counts as the same.", "In a classical Monte Carlo (UppASD) it orders at 4.3 K, against 10 K in mean field. In one direction the order has next to no stiffness, so the Monte Carlo's figure depends much on the shape of the sample that was simulated, and isn't given as a value.", "Since this order isn't stable in the model, it has no magnons.", "The remaining notes are on the crystal's structure and ground state.", "The crystal's relaxation began in space group C2/m with 12 atoms in the primitive cell, and ended within 0.03 Å of the higher symmetry of space group R-3m."]}, "run_times": {"this_property": ["r²SCAN+U+rVV10 single point, 13 runs (spin-polarised): from 11 s (12 atoms, 3×3×3 k-mesh) to 24 s (24 atoms, 18 k-points) on 16 vCPUs (Intel Xeon), summing to 3.9 min.", "r²SCAN+U+rVV10 single point (12 atoms, 3×3×3 k-mesh, spin-polarised): 25 s on 4 vCPUs (Intel Xeon).", "UppASD, classical Heisenberg Monte Carlo temperature scan with the model's ground state (6 spins and 48 couplings per cell, supercells of some thousands of spins): 28 s on 16 vCPUs (AMD EPYC).", "Together these used 71 vCPU-minutes."]}}